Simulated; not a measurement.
{"formula": "Cd2TeSe", "space_group": "P-4m2", "property": "Seebeck coefficient against doping and temperature", "of": {"carriers": "electrons"}, "method": {"name": "Boltzmann equation at a constant relaxation time, on r²SCAN's bands with spin–orbit coupling and without rVV10", "program": "The DFT code and BoltzTraP2 26.3.1", "known_error": "In our tests on 18 doped crystals with gaps under 1 eV in r²SCAN, it missed 76 measured coefficients by 24 μV/K in the median, and nine in ten by under 100."}, "notes": ["BoltzTraP2 interpolated the bands from 130 k-points that symmetry leaves distinct, and misses further points near the edges by about 1 meV.", "Each mass is that of one parabolic band with as many electrons and the same conductivity or Seebeck coefficient. Those are of the electrons alone, and count the undoped crystal's own among them.", "The values without an axis are for grains of all orientations side by side.", "While one sign of carrier conducts, the coefficient depends on how the relaxation time changes with energy, and not on its length. The second set of values has scattering in proportion to the density of states, which in doped crystals missed measurements by more, nearly always falling short, and sometimes had the wrong sign.", "The highest power factor is sought among the dopings of 10¹⁷ to 10²¹ per cm³ that give the coefficient the carriers' own sign, and leave the Fermi level within 0.5 eV of the gap.", "Doping only moves the Fermi level in the static crystal's bands, which is crude at 10²¹ per cm³. Phonon drag and polarons are left out, and whether the crystal can be so doped or so heated isn't calculated.", "The remaining notes are on the crystal's structure and ground state.", "Without spin–orbit coupling, a narrow gap in r²SCAN+rVV10 of a compound of Sb, Te, Hg or Tl can be too wide as well as too narrow.", "With spin–orbit coupling a gap in r²SCAN+rVV10 is usually too narrow, so it needn't be nearer the real one than the gap without."], "caution": "Some of these results are doubtful; see the notes after them.", "structure": {"cell": {"a": 4.47, "c": 6.284}, "sites": [["Cd", "2g", 0, 0.5, 0.2679], ["Te", "1a", 0, 0, 0], ["Se", "1c", 0.5, 0.5, 0.5]], "relaxed_in": "r²SCAN+rVV10", "starting_structure": "a calculated one from the Materials Project"}, "values": {"net_doping_per_cm3": [1e+18, 1e+19, 1e+20, 1e+21], "seebeck_coefficient_microvolt_per_K": {"300 K": [-194, -64, null, null], "600 K": [-286, -121, null, null], "900 K": [-338, -168, null, null]}, "seebeck_coefficient_with_scattering_by_density_of_states_microvolt_per_K": {"300 K": [-142, -29, null, null], "600 K": [-223, -65, null, null], "900 K": [-273, -101, null, null]}, "seebeck_coefficient_by_axis_microvolt_per_K": {"a": {"300 K": [-194, -64, null, null], "600 K": [-285, -121, null, null], "900 K": [-337, -167, null, null]}, "c": {"300 K": [-195, -64, null, null], "600 K": [-286, -122, null, null], "900 K": [-340, -168, null, null]}}, "conductivity_over_relaxation_time_1e18_per_ohm_m_s": {"300 K": [0.28, 2.3, null, null], "600 K": [0.25, 2.1, null, null], "900 K": [0.23, 2.0, null, null]}, "conductivity_over_relaxation_time_by_axis_1e18_per_ohm_m_s": {"a": {"300 K": [0.27, 2.3, null, null], "600 K": [0.24, 2.1, null, null], "900 K": [0.22, 2.0, null, null]}, "c": {"300 K": [0.28, 2.3, null, null], "600 K": [0.25, 2.2, null, null], "900 K": [0.23, 2.0, null, null]}}, "undoped_seebeck_coefficient_microvolt_per_K": {"600 K": -479, "900 K": -318}, "undoped_seebeck_coefficient_with_scattering_by_density_of_states_microvolt_per_K": {"600 K": -639, "900 K": -422}, "undoped_seebeck_coefficient_by_axis_microvolt_per_K": {"a": {"600 K": -465, "900 K": -308}, "c": {"600 K": -505, "900 K": -338}}, "undoped_conductivity_over_relaxation_time_1e18_per_ohm_m_s": {"600 K": 0.0019, "900 K": 0.042}, "undoped_conductivity_over_relaxation_time_by_axis_1e18_per_ohm_m_s": {"a": {"600 K": 0.0019, "900 K": 0.042}, "c": {"600 K": 0.0019, "900 K": 0.042}}, "undoped_carriers_of_each_sign_per_cm3": {"600 K": 6400000000000000.0, "900 K": 1.6e+17}, "fermi_level_above_the_conduction_band_bottom_eV": {"300 K": [0.02, 0.16, null, null], "600 K": [-0.03, 0.14, null, null], "900 K": [-0.11, 0.11, null, null]}, "conductivity_mass_in_electron_masses": {"300 K": [0.1, 0.12, null, null], "600 K": [0.11, 0.13, null, null], "900 K": [0.13, 0.14, null, null]}, "seebeck_mass_in_electron_masses": {"300 K": [0.092, 0.1, null, null], "600 K": [0.098, 0.11, null, null], "900 K": [0.1, 0.11, null, null]}, "highest_power_factor_over_relaxation_time_1e10_W_per_m_K2_s": {"300 K": 1.1, "600 K": 3.2, "900 K": 5.8}, "doping_at_that_power_factor_per_cm3": {"300 K": 3e+18, "600 K": 8e+18, "900 K": 2e+19}, "seebeck_coefficient_at_that_power_factor_microvolt_per_K": {"300 K": -131, "600 K": -132, "900 K": -130}, "gap_of_these_bands_eV": 0.75}, "ground_state": {"method": "r²SCAN+rVV10", "program": "dft", "energy_above_hull_meV_per_atom": 15, "magnetic_order": "none"}, "notes_on_the_results": {"notes": ["The bands have a gap of 0.75 eV, against a gap of 0.97 eV without spin–orbit coupling.", "Within 0.3 eV of their bottom, the conduction bands have minima at Γ (one valley).", "The undoped values hang on the gap, and the coefficient above all on the assumption that electrons and holes have the same relaxation time. At 600 K they hold only for a perfect crystal, since a real one's defects can outnumber so few carriers. At 300 K the gap is too wide for the sums to give them.", "A null Seebeck coefficient at one doping is where the Fermi level would lie over 0.5 eV beyond the gap, which wasn't calculated."]}, "run_times": {"this_property": ["r²SCAN single point, 2 runs (4 atoms): 7 s (72 k-points) and 9 s (294 k-points) on 4 vCPUs (AMD EPYC).", "r²SCAN single point with band energies, 2 runs (4 atoms, 245 k-points): 7 s (bands at 3 k-points) and 16 s (bands at 100 k-points) on 4 vCPUs (AMD EPYC).", "r²SCAN+SOC single point with band energies, 3 runs (4 atoms, 150 k-points): from 16 s (bands at 17 k-points) to 23 s (bands at 40 k-points) on 4 vCPUs (AMD EPYC), summing to 61 s.", "r²SCAN+SOC single point with band energies (4 atoms, 150 k-points, bands at 64 k-points): 14 s on 16 vCPUs (AMD EPYC).", "BoltzTraP2, band interpolation and Boltzmann transport (4 atoms, 8 bands, 130 irreducible k-points): 15 s on 4 vCPUs (AMD EPYC).", "BoltzTraP2, band interpolation and search for valleys (4 atoms, 8 bands, 130 irreducible k-points): 14 s on 4 vCPUs (AMD EPYC).", "Together these used 12 vCPU-minutes."]}}